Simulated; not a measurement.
{"formula": "CuH", "space_group": "P6_3mc", "property": "a first look at the mean thermal expansion and, from orthorhombic up, each axis's", "method": {"name": "quasi-harmonic phonons in a learned potential, starting from the crystal as relaxed in r²SCAN", "program": "the learned potential PET-OMAD", "settings": {"potential": "PET-OMAD"}, "in_general": "The potential, not DFT, relaxes the crystal, whose phonons are calculated with it pulled and pushed. Grüneisen's relation gives the expansion, at the volume of 0 K. A potential's phonons can change erratically with strain. Which axis expands most is often wrong. The potential gives the forces and stresses. Our own scripts relax the crystal and take its compliance and force constants by finite differences, phonopy interpolates those, and the scripts sum over the modes."}, "caution": "Some of these results are doubtful; see the notes after them.", "values": {"mean_linear_thermal_expansion_at_300_K_by_a_learned_potential_in_10⁻⁶/K": null, "mean_linear_thermal_expansion_from_300_to_1000_K_by_a_learned_potential_in_10⁻⁶/K": null, "mean_Grüneisen_parameter_at_300_K_by_a_learned_potential": null, "thermal_pressure_coefficient_at_300_K_by_a_learned_potential_in_MPa/K": null, "Reuss_bulk_modulus_at_300_K_by_a_learned_potential_in_GPa": null, "heat_capacity_at_constant_pressure_at_300_K_by_a_learned_potential_in_J/(K·mol_of_atoms)": null, "thermal_expansion_along_a_at_300_K_by_a_learned_potential_in_10⁻⁶/K": null, "thermal_expansion_along_b_at_300_K_by_a_learned_potential_in_10⁻⁶/K": null, "thermal_expansion_along_c_at_300_K_by_a_learned_potential_in_10⁻⁶/K": null}, "structure": {"cell": {"a": 2.83, "c": 4.539}, "sites": [["Cu", "2b", "1/3", "2/3", 0], ["H", "2b", "1/3", "2/3", 0.3802]], "relaxed_in": "r²SCAN", "starting_structure": "a measured one from the Crystallography Open Database"}, "notes_on_the_results": {"notes": ["Thermal expansion, quasi-harmonic to first order, in the learned potential PET-OMAD, which learned PBEsol: not settled, since on a structure that the potential relaxed and DFT didn't, the crystal's phonons, averaged over its pulls and pushes, have an imaginary mode of 49i cm⁻¹ at q = (0.30, 0.27, 0.04), which has 99% of its kinetic energy on Cu. It may be unstable, or turn so under a slight strain, but a potential can also invent such a mode. Here q is in the reciprocal axes of the conventional cell."]}, "run_times": {"this_calculation": ["The learned potential PET-OMAD, relaxation (4 atoms): 10 s on 4 vCPUs (AMD EPYC).", "The learned potential PET-OMAD, relaxation, and quasi-harmonic phonons in supercells (4-atom unit cell): 72 s on 4 vCPUs (AMD EPYC).", "Together these used 5.5 vCPU-minutes."]}}